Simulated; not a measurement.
{"formula": "Al2Si2O5(OH)4", "space_group": "Cc", "property": "band gap under pressure", "method": {"name": "r²SCAN+rVV10, from cells of slightly less and more volume with the shape and atoms relaxed, at 0 K", "program": "dft", "known_error": "In our tests of r²SCAN on nine mostly stiff crystals without moments, the gap's dE/d ln V was on average 1.0 eV from the measured one and its dE/dP 7 meV per GPa, though a soft crystal's error per GPa can be many times that."}, "notes": ["Its molecules, chains or layers are only weakly bound to one another, so the modulus, and any slope per GPa, is rough.", "The remaining notes are on the crystal's structure and ground state.", "The gap in r²SCAN+rVV10 is typically 20 to 30% too narrow, by our tests."], "structure": {"cell": {"a": 5.136, "b": 8.862, "c": 14.121, "beta": 89.97}, "sites": [["Al", "4a", 0, -0.013, 0], ["Al", "4a", 0.0061, 0.3492, 0.5008], ["H", "4a", 0.1057, 0.4139, 0.0908], ["H", "4a", 0.1744, 0.1349, 0.1335], ["H", "4a", 0.1709, 0.1802, 0.632], ["H", "4a", 0.4066, 0.2756, 0.4193], ["Si", "4a", 0.345, 0.0011, 0.8073], ["Si", "4a", 0.3574, 0.3299, 0.8071], ["O", "4a", 0.073, 0.3872, 0.7756], ["O", "4a", 0.0798, 0.0646, 0.2597], ["O", "4a", 0.1267, 0.1803, 0.5658], ["O", "4a", 0.1893, 0.4958, 0.5683], ["O", "4a", 0.1901, 0.1328, 0.0655], ["O", "4a", 0.3139, 0.3699, 0.4247], ["O", "4a", 0.3145, 0.0133, 0.9203], ["O", "4a", 0.3918, 0.1645, 0.7582], ["O", "4a", 0.3899, 0.321, 0.9203]], "relaxed_in": "r²SCAN+rVV10", "starting_structure": "a calculated one from the Materials Project"}, "values": {"gap_slope_with_pressure_meV_per_GPa": 68.3, "gap_slope_with_log_volume_eV": -3.23, "least_direct_gap_slope_with_log_volume_eV": -2.52, "hydrostatic_bulk_modulus_GPa": 47.3}, "measured": ["Measured on Al2Si2O5(OH)4 (kaolinite, P1): bulk modulus 47.9 GPa.", "Measured on Al2Si2H4O9 (P1): bulk modulus 66.39 GPa (powder, synchrotron X-ray diffraction in a diamond anvil cell to 3 GPa)."], "ground_state": {"method": "r²SCAN+rVV10", "program": "dft", "energy_above_hull_meV_per_atom": 9, "band_gap_eV": 5.88, "magnetic_order": "none"}, "notes_on_the_results": {"notes": ["With 2% less and more volume (steps of 0.02 in ln V), and the shape and atoms relaxed, the pressure changes by +1.00 and −0.89 GPa, which is a bulk modulus of 47.3 GPa. Each 1% of volume changes a by 0.20%, b by 0.27% and c by 0.53%, and the angles too.", "The r²SCAN+rVV10 gap changes by +65 meV when squeezed and by −64 meV when stretched, so dE/d ln V is −3.23 eV and dE/dP is 68.3 meV per GPa.", "The least direct gap changes by +51 meV when squeezed and by −50 meV when stretched, so its dE/d ln V is −2.52 eV and its dE/dP is 53.2 meV per GPa."]}, "run_times": {"this_property": ["r²SCAN+rVV10 relaxation in a fixed cell, 9 runs (34 atoms, 120 k-points): from 24 s (1 step) to 85 s (7 steps) on 16 vCPUs (Intel Xeon), summing to 8.1 min.", "r²SCAN+rVV10 single point with band energies, 3 runs (34 atoms, 32 k-points): from 14 s to 22 s (both of those: bands at 37 k-points) on 16 vCPUs (Intel Xeon), summing to 54 s.", "Together these used 2.4 vCPU-hours."]}}